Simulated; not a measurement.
{"formula": "Na2Cu2ZrS4", "space_group": "C2/m", "property": "point defect", "of": {"defect": "interstitial H"}, "method": {"name": "r²SCAN supercell at one k-point, searched from several starting structures in PBEsol, corrected for its size, and set against HSE06's band edges", "program": "VASP 6.6.1, with our DFT code for the band edges and the permittivity, and pydefect 0.10.1 for the correction", "known_error": "Hydrogen's levels were 0.07 eV from measured ones on average in eight semiconductors; formation energies were 0.5 eV off for Schottky and Frenkel pairs, nearly all in halides, and a like calculation of neutral oxygen vacancies was 0.8 eV off."}, "notes": ["Charges from +1 to −1 were calculated, in a supercell of 54 atoms whose images lie 9.5 Å apart. There, at one mean-value k-point, away from Γ, VASP relaxed 13 defect structures with PBEsol, and then, with r²SCAN, the best at each charge that the defect held. A relaxation stops, often at its first step in the second functional, once it is predicted to gain under 4 meV more in the first or 8 meV in the second, and that gain is counted. One that runs out of steps may have up to 50 meV left. The size correction (after Kumagai and Oba) uses a static permittivity of 12 to 33 by axis, from our DFT code's perturbation theory with r²SCAN. That functional gives this crystal a direct gap of only 0.11 eV, so the permittivity is a rough one, from a coarse k-mesh that avoids the points of high symmetry.", "H₂ is taken as no richer than at 1000 K and 1 bar, and all else is at 0 K. Steam and hydrogen's other gaseous compounds are counted only as solids at 0 K, so in a crystal that hydrogen reduces easily the true formation energy is higher.", "Only its likeliest places were calculated, so a lower one may have been missed. Only the nearest neighbours are listed, so longer bonds may be left out.", "The remaining notes are on the crystal's structure and ground state.", "r²SCAN puts Cu's and Ag's filled d levels too high, so such a compound's gap is typically 0.6 to 1.1 eV too narrow, and can close."], "values": {"host_band_gap_eV": 0.73, "stable_charges": [1, 0], "transition_levels": [{"charges": "+1/0", "above_valence_band_eV": 0.72, "below_conduction_band_eV": 0.01, "kind": "shallow donor"}], "formation_energy_with_fermi_level_at_valence_band_top_eV": {"+1": 1.0, "0": 1.72, "-1": 2.62}, "formation_energy_with_fermi_level_in_mid_gap_eV": 1.36, "growth_for_these_energies": {"favours_the_defect": "most", "chemical_potentials_from_elements_at_0_K_eV": {"H": -0.71}, "in_equilibrium_with": ["H₂ gas at 1000 K and 1 bar"]}}, "structure": {"cell": {"a": 13.676, "b": 3.728, "c": 7.068, "beta": 112.45}, "sites": [["Na", "4i", 0.138, 0, 0.5591], ["Cu", "4i", 0.32, 0, 0.0116], ["Zr", "2a", 0, 0, 0], ["S", "4i", 0.2045, 0, 0.2008], ["S", "4i", 0.4891, 0, 0.2469]], "relaxed_in": "r²SCAN", "starting_structure": "a calculated one from the Materials Project"}, "ground_state": {"method": "r²SCAN", "program": "our DFT code", "energy_above_hull_meV_per_atom": 1, "magnetic_order": "none"}, "notes_on_the_results": {"notes": ["Aligned by the mean electrostatic potential, HSE06's valence-band top lies 0.56 eV below r²SCAN's, and its conduction-band bottom 0.06 eV above r²SCAN's, whose gap is 0.11 eV with the supercell's settings. Unless it is said below, a deep level stays put while those edges move, so its depth changes by that edge's shift.", "The level (+1/0) is shallow: no deeper state of its electron was found by a search that began in PBEsol, and a hydrogen-like model with a calculated band mass of 0.47 free-electron masses binds it by roughly 0.013 eV. No negative state was found to be stable in the gap (though the crossing (+1/−1) lies only 0.08 eV inside the conduction band).", "At a charge of +1, it has 1 S at 1.33 Å.", "At a charge of −1 it or the atoms near it can rearrange, but the best such structure that was found misses being stable by 0.18 eV where it comes nearest: it has 1 Zr at 1.87 Å, 1 Na at 2.22 Å and 2 S at 2.23 Å."]}, "run_times": {"this_property": ["Our DFT code, r²SCAN single point (9 atoms, 60 k-points): 8 s on 4 vCPUs (Intel Xeon).", "Our DFT code, HSE06 single point with band energies, 2 runs (9 atoms, 108 k-points): 36 s (bands at 1 k-point) and 93 s (bands at 5 k-points) on 16 vCPUs.", "Our DFT code, HSE06 single point (9 atoms, 108 k-points): 43 s on 16 vCPUs (Intel Xeon).", "Our DFT code, r²SCAN single point with band energies (9 atoms, 108 k-points, bands at 4 k-points): 11 s on 4 vCPUs (Intel Xeon).", "Our DFT code, r²SCAN DFPT permittivity and Born charges with their ground state (9 atoms, 60 k-points): 48 s on 16 vCPUs (AMD EPYC).", "Our DFT code, r²SCAN DFPT Γ-point phonons with their ground state (9 atoms, 60 k-points): 7.0 min on 16 vCPUs (Intel Xeon).", "pydefect, finite-size charge corrections, 13 runs: 2 to 4 s each on 4 vCPUs, summing to 37 s.", "Its runs, timed or not, include those on the perfect crystal, and any on an element, but not those behind its hull of competing phases."]}}